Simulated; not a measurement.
{"formula": "Mn2Al3Si3O11(OH)3", "space_group": "P2_1/m", "property": "relaxed structure and ground state", "method": {"name": "PBE", "program": "dft", "in_general": "The crystal is relaxed with density functional theory in a plane-wave PAW code, using PBE, a GGA functional, with spin. DFT starts from a learned potential's guess (PET-MAD or PET-OMat) where that lies near the starting structure, and from the starting structure too where the guess goes far. A few collinear magnetic orders are tried wherever a moment survives, and the relaxation keeps the starting symmetry unless such an order lowers it. All this is at 0 K, for perfectly ordered crystals, without zero-point energy, spin–orbit coupling, a Hubbard U or long-range dispersion forces.", "caveats": ["This is ideal sursassite. The mineral also holds some Ca, Mg and Fe."]}, "values": {"volume_Å3_per_atom": 9.38, "density_g_per_cm3": 3.55, "formation_energy_eV_per_atom": -2.291, "band_gap_eV": 2.63, "least_direct_gap_eV": 2.63, "magnetic_order": "antiferromagnetic", "net_spin_moment_μB_per_formula_unit": 0.0, "largest_atomic_spin_moment_μB": 4.18}, "structure": {"cell": {"a": 8.762, "b": 5.811, "c": 9.774, "beta": 109.48}, "sites": [["Mn", "2e", 0.2527, 0.25, 0.3274], ["Mn", "2e", 0.3323, 0.25, 0.6895], ["Al", "2a", 0, 0, 0], ["Al", "2b", 0.5, 0, 0], ["Al", "2c", 0, 0, 0.5], ["H", "2e", 0.0542, 0.25, 0.7323], ["H", "2e", 0.207, 0.25, 0.9694], ["H", "2e", 0.4498, 0.25, 0.1763], ["Si", "2e", 0.6579, 0.25, 0.4878], ["Si", "2e", 0.7062, 0.25, 0.8049], ["Si", "2e", 0.8074, 0.25, 0.1939], ["O", "2e", 0.0601, 0.25, 0.6314], ["O", "2e", 0.0873, 0.25, 0.924], ["O", "2e", 0.4132, 0.25, 0.0667], ["O", "2e", 0.4947, 0.25, 0.3496], ["O", "2e", 0.5699, 0.25, 0.8905], ["O", "2e", 0.5916, 0.25, 0.6306], ["O", "2e", 0.9126, 0.25, 0.0823], ["O", "2e", 0.9487, 0.25, 0.3607], ["O", "4f", 0.1861, 0.5158, 0.1687], ["O", "4f", 0.2279, 0.5126, 0.5001], ["O", "4f", 0.3081, 0.5221, 0.8329]], "relaxed_in": "PBE", "starting_structure": "a measured one from the Crystallography Open Database", "before_relaxation": {"space_group": "P2_1/m", "cell": {"a": 8.709, "b": 5.794, "c": 9.779, "beta": 108.95}, "sites": [["Mn", "2e", 0.2283, 0.25, 0.3252], ["Mn", "2e", 0.33, 0.25, 0.6869], ["Al", "2a", 0, 0, 0], ["Al", "2b", 0.5, 0, 0], ["Al", "2c", 0, 0, 0.5], ["H", "2e", 0.06, 0.25, 0.731], ["H", "2e", 0.2068, 0.25, 0.966], ["H", "2e", 0.44, 0.25, 0.176], ["Si", "2e", 0.6545, 0.25, 0.4941], ["Si", "2e", 0.7065, 0.25, 0.8067], ["Si", "2e", 0.8072, 0.25, 0.1917], ["O", "2e", 0.0627, 0.25, 0.631], ["O", "2e", 0.0879, 0.25, 0.9272], ["O", "2e", 0.4152, 0.25, 0.0706], ["O", "2e", 0.4888, 0.25, 0.3565], ["O", "2e", 0.5714, 0.25, 0.8935], ["O", "2e", 0.5893, 0.25, 0.6366], ["O", "2e", 0.9141, 0.25, 0.0807], ["O", "2e", 0.9487, 0.25, 0.3515], ["O", "4f", 0.1858, 0.5177, 0.1668], ["O", "4f", 0.2399, 0.5132, 0.4995], ["O", "4f", 0.3093, 0.5246, 0.837]]}}, "measured": ["The calculation began from the structure of COD 9013690 (Nagashima et al., American Mineralogist, 2009, doi:10.2138/am.2009.3223)."], "notes_on_the_results": {"notes": ["Relaxed Mn₂Al₃Si₃O₁₁(OH)₃: space group P2_1/m, 50 atoms in the primitive cell, 9.38 Å³ per atom, 3.55 g/cm³", "Neighbours: Mn1 has 6 O (5 at 2.06 to 2.34 and 1 at 2.79 Å) [MnO₆ octahedron, uneven bonds, angles 66 to 105°; 3 more O at 3.14 to 3.18 Å]. Mn2 has 7 O at 2.17 to 2.52 Å. Al1 and Al2 have 6 O at 1.86 to 2.02 Å [AlO₆ octahedron, angles 82 to 98°]. Al3 has 6 O (2 at 1.89, 2 at 1.94 and 2 at 2.00 Å) [AlO₆ octahedron, angles 81 to 99°]. H1 has 1 O at 1.00 Å, and faces 1 O at 1.80 Å (O–H···O 168°). H2 and H3 have 1 O at 0.99 to 1.01 Å, and face 1 O at 1.61 to 1.74 Å (O–H···O 174 to 176°). Si1, Si2 and Si3 have 4 O at 1.61 to 1.69 Å [SiO₄ tetrahedron, angles 103 to 114°]. O1 has 1 H at 1.00 Å, 2 Al at 1.89 Å (Al–O–Al 100°) and 1 Mn at 2.26 Å. O2 and O3 have 1 H at 0.99 to 1.01 Å and 2 Al at 1.86 to 1.90 Å (Al–O–Al 99 to 103°). O4 has 1 Si at 1.61 Å and 1 Mn at 2.06 Å (Si–O–Mn 133°). O5 has 1 Si at 1.67 Å, 2 Al at 2.02 Å and 1 Mn at 2.34 Å. O6 has 2 Si at 1.66 and 1.68 Å (126° apart) and 1 Mn at 2.52 Å. O7 has 1 Si at 1.65 Å and 2 Al at 1.94 Å. O8 has 1 Si at 1.69 Å, 2 Al at 1.94 Å and 1 Mn at 2.79 Å. O9 and O11 have 1 Si at 1.63 Å, 1 Al at 1.90 to 1.92 Å (Si–O–Al 118 to 121°) and 1 Mn at 2.13 to 2.17 Å. O10 has 1 Si at 1.68 Å, 1 Al at 2.00 Å (Si–O–Al 127°) and 2 Mn at 2.34 Å. The shortest Al–Al distance is 2.91 Å, Si–Si 2.98 Å, Al–Si 3.02 Å, Mn–Si 3.09 Å, Mn–Al 3.23 Å and Mn–Mn 3.37 Å.", "Formation energy: −2.291 eV per atom, from α-Mn (space group I-43m, taken as ferrimagnetic, unlike the real metal), fcc Al (space group Fm-3m), H₂ molecules, Si (space group Fd-3m) and O₂ molecules.", "Magnetism: antiferromagnetic, with no net moment. Spins are opposed in all of the Mn1–Mn2 pairs at 3.37 Å and in half at 4.70 Å. The moments within atomic spheres, whose radii are about 0.4 of each atom's shortest bond and so grow with it, are Mn1 ±4.05, Mn2 ±4.18, O4 ±0.04, O11 ±0.03 μB.", "This is the lowest state found from 23 collinear starts. On the structure relaxed from parallel spins, rougher runs with fewer k-points give the states these energies in meV per Mn, by the share of Mn1–Mn2 pairs that are opposed: this order (all at 3.37 Å, half at 4.70 Å, half at 5.85 Å and all at 6.50 Å), −10.6; all at 3.37 Å, half at 4.70 Å, half at 5.85 Å and none at 6.50 Å, −10.5; all at 3.37 Å, none at 4.70 Å, none at 5.85 Å and all at 6.50 Å, −8.9; all at 3.37 Å, all at 4.70 Å, none at 5.85 Å and none at 6.50 Å, −8.5; parallel, 0. With the full k-points, and relaxed only where that promised a gain, this state lies 10.5 meV per Mn below parallel spins. Relaxing this order promised next to no gain, so its structure is the one to which the parallel start relaxed. The list leaves out further states, from −8.2 up.", "Band gap (PBE): 2.63 eV, direct. That is in the zone of the magnetic cell, which is twice as large as the crystal's primitive cell and folds its bands."]}, "run_times": {"this_calculation": ["The learned potential PET-OMat, first guess at the structure, which DFT may not use (50 atoms): 17 s on 4 vCPUs (AMD EPYC).", "PBE single point, 28 runs (spin-polarised): from 8 s (50 atoms, 18 k-points, light settings) to 1.8 min (100 atoms, 48 k-points) on 16 vCPUs, summing to 10 min.", "PBE single point, 3 runs (50 atoms, 16 k-points, spin-polarised, light settings): 47 to 57 s each on 4 vCPUs (Intel Xeon), summing to 2.6 min.", "PBE relaxation (50 atoms, 24 k-points, spin-polarised, 7 steps): 24 s on 16 vCPUs (Intel Xeon).", "PBE single point with band energies, 2 runs (100 atoms, 48 k-points, spin-polarised): 2.5 min (bands at 45 k-points) and 3.3 min (bands at 80 k-points) on 16 vCPUs (Intel Xeon).", "Together these used 4.6 vCPU-hours."]}}